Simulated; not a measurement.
{"material": "TiN on CdSe(000-1)", "family": "semiconductors under one contact", "design": {"semiconductor": "CdSe", "face": "(000-1)", "contact": "TiN"}, "name": "TiN on CdSe(000-1)", "semiconductor": "CdSe", "semiconductor_face": "(000-1)", "contact": "TiN", "contact_structure": "rock salt", "contact_space_group": "Fm-3m", "spin": "none, so any magnetic order is left out", "terminating_element": null, "segregated_element": null, "method": "Periodic cells of alternating semiconductor and contact, each with two interfaces and its own orientation of the contact, which takes the strain. The learned potential PET-MAD chose each cell's endings and arrangement. Our DFT code then relaxed all but the semiconductor's middle in r²SCAN (PAW, 480 eV). A barrier joins r²SCAN's Fermi level to the bulk's HSE06 band edges through the electrostatic potential in that middle, with spin–orbit coupling in the valence edge. It is the named face's, and the interface energy is the mean of that face's and the opposite one's. The interface energy is against the bulk semiconductor and the strained contact, whose strain energy is the learned potential's, at the chemical potentials given, which are in the middle of any range that is left free, and against the pure element for any added atoms. That with no reservoir has each cell at the potentials that favour it least, of those that the two crystals allow. A relaxation has settled once its forces are under 0.12 eV/Å and the next step promises under 0.03 eV, or once they are under 0.35 eV/Å and two steps have gained under 0.03 eV.", "check_against_measurements": {"summary": "The calculated electron barriers were compared with 84 published values, for cleanly laid metals and a few silicides on 16 semiconductors, and their difference between two semiconductors under one contact was 0.42 eV off (root mean square), or 0.38 eV without two partly finished cases. Diamond, SiC, GaN and ZnO were then set aside, as their barriers had been 0.6 to 1.2 eV off in separate checks of changing the contact, and on the other eleven it was 0.30 eV off, against 0.58 eV for predicting none, with barriers that were 0.16 eV too low on average, and nearly 0.4 eV on ZnS, ZnTe and CdTe. The difference between two contacts on one III–V crystal was worse than predicting none, and so was that between two nitrides or other such compounds on Si or Ge. On Ge, counting a later comparison, six of the seven contacts that were calculated under 0.35 eV measure 0.49 to 0.60. The ordered alloys, InAs, GaSb, AlSb, AlP, BP, BAs, BeTe, CdSe, the polar faces of CdS, compound contacts on any of these but Si and Ge, hole barriers, interface energies and the effect of changing the face are unchecked.", "properties": {"electron barrier": {"bar": "missed, with an error in a change of 0.42 eV, against a bar of 0.40 and 1.50 for predicting no change, once two partly finished cases are counted", "least_change_taken_as_resolved": "0.45 eV"}}, "failed": {"a barrier's change between two contacts on one III–V crystal": "an error in a change of 0.22 eV, against a bar of 0.40 and 0.17 for predicting no change", "a barrier's change between two nitrides or other such compounds on Si or Ge": "an error in a change of 0.36 eV, against a bar of 0.40 and 0.26 for predicting no change"}}, "notes": ["with one cell, the barrier is that of the arrangement found, and another search could give a different one", "on this polar face the barrier is rough, as the potential's slope in the semiconductor's middle is followed in a straight line to the face", "every interface is clean and at 0 K; the search lets the outer 3 to 4 Å of each crystal mix, which for a reactive metal can take up most or all of the contact, as that may be only 11 Å thick", "the search is short and can miss the lowest arrangement, and the barriers have no image lowering or band bending", "the k-mesh is shifted to leave out the zone's centre, so states at a band's very edge aren't sampled; a negative barrier means that the Fermi level lies in the band, and its size is rough", "VASP supplied the band edges' small steps from the k-mesh to the true extrema, and the spin–orbit shift", "the search could add or remove outer atoms, so the element that meets the contact needn't be the one that usually ends this face"], "caution": "Some of these results are doubtful; see the notes after them.", "electron_barrier_eV": 0.66, "hole_barrier_eV": 0.75, "hse06_band_gap_eV": 1.41, "interface_energy_J_per_m2": 1.4, "interface_energy_with_no_reservoir_J_per_m2": 3.82, "values_are": "means over the cells", "cells_without_a_result": 0, "barrier_standard_error_eV": 0.14, "barrier_standard_error_is": "from the 0.14 eV by which such a contact's cells usually scatter", "chemical_potentials_against_the_elements_eV": {"Cd": -0.76, "Se": -0.76, "Ti": -1.95, "N": -1.95}, "cells": [{"contact_face": "(111)", "contact_strains_percent": [-3.2, -3.2], "area_angstrom2": 65.4, "formula": "Cd26N45Se34Ti52", "electron_barrier_eV": 0.66, "hole_barrier_eV": 0.75, "interface_energy_J_per_m2": 1.4, "rough_electron_barrier_at_the_opposite_face_eV": -0.71, "depth_of_the_deepest_atom_whose_bonding_differs_from_the_bulks_angstrom": 4.5, "k_mesh": [4, 4, 1], "largest_force_eV_per_angstrom": 0.069, "relaxation_settled": true, "thickest_mixed_layer_angstrom": 0.0, "contact_atoms": 97, "contact_atoms_over_3.6_angstrom_from_the_semiconductors": 65, "structure_from_the_learned_potential": {"lattice_angstrom": [[8.692, 0.0, 0.0], [4.346, 7.528, 0.0], [-0.295, 0.223, 40.717]], "species": ["Ti", "Ti", "Ti", "Ti", "Ti", "Ti", "Ti", "Ti", "Ti", "N", "N", "N", "N", "N", "N", "N", "N", "N", "Ti", "Ti", "Ti", "Ti", "Ti", "Ti", "Ti", "Ti", "Ti", "Se", "Se", "Se", "Se", "Se", "Se", "Cd", "Cd", "Cd", "Cd", "Se", "Se", "Se", "Se", "Cd", "Cd", "Cd", "Cd", "Se", "Se", "Se", "Se", "Cd", "Cd", "Cd", "Cd", "Se", "Se", "Se", "Se", "Cd", "Cd", "Cd", "Cd", "Se", "Se", "Se", "Se", "Cd", "Cd", "Cd", "Cd", "Se", "Se", "Se", "Se", "Cd", "Cd", "Cd", "Cd", "Se", "Se", "Se", "Se", "Cd", "Cd", "Se", "Se", "Se", "Se", "Ti", "Ti", "Ti", "Ti", "Ti", "Ti", "Ti", "N", "N", "N", "N", "N", "N", "N", "N", "N", "Ti", "Ti", "Ti", "Ti", "Ti", "Ti", "Ti", "Ti", "Ti", "N", "N", "N", "N", "N", "N", "N", "N", "N", "Ti", "Ti", "Ti", "Ti", "Ti", "Ti", "Ti", "Ti", "Ti", "N", "N", "N", "N", "N", "N", "N", "N", "N", "Ti", "Ti", "Ti", "Ti", "Ti", "Ti", "Ti", "Ti", "Ti", "N", "N", "N", "N", "N", "N", "N", "N", "N"], "cartesian_positions_angstrom": [[4.762, 5.278, -16.221], [7.658, 0.262, -16.217], [9.132, 2.783, -16.214], [6.212, 2.766, -16.218], [4.768, 0.264, -16.211], [7.679, 5.302, -16.2], [1.894, 0.266, -16.199], [10.571, 5.283, -16.198], [3.325, 2.778, -16.197], [4.787, 6.945, -15.026], [6.221, 4.464, -15.026], [7.679, 1.942, -15.014], [1.88, 1.944, -14.968], [9.128, 4.448, -14.967], [3.317, 4.442, -14.957], [10.566, 6.959, -14.957], [4.776, 1.933, -14.957], [7.668, 6.954, -14.95], [7.668, 3.601, -13.849], [9.111, 1.102, -13.848], [6.23, 1.105, -13.811], [12.038, 6.125, -13.801], [4.789, 3.626, -13.802], [9.144, 6.134, -13.795], [3.35, 1.116, -13.797], [6.192, 6.101, -13.771], [10.544, 3.597, -13.723], [8.851, 2.618, -11.923], [4.781, 7.072, -11.916], [6.33, 4.392, -11.916], [4.818, 0.295, -11.876], [10.63, 5.373, -11.87], [3.432, 2.792, -11.87], [2.113, 3.74, -9.415], [6.481, 3.825, -9.235], [4.379, 7.474, -9.228], [8.727, 7.553, -9.124], [6.589, 1.301, -8.471], [8.685, 5.024, -8.451], [2.171, 1.259, -8.453], [4.265, 4.978, -8.426], [6.519, 1.255, -5.757], [8.692, 5.018, -5.757], [2.173, 1.255, -5.757], [4.346, 5.018, -5.757], [0.0, 0.0, -4.877], [2.173, 3.764, -4.877], [4.346, 0.0, -4.877], [6.519, 3.764, -4.877], [0.0, 0.0, -2.212], [2.173, 3.764, -2.212], [4.346, 0.0, -2.212], [6.519, 3.764, -2.212], [6.519, 1.255, -1.332], [8.692, 5.018, -1.332], [2.173, 1.255, -1.332], [4.346, 5.018, -1.332], [6.519, 1.255, 1.332], [8.692, 5.018, 1.332], [2.173, 1.255, 1.332], [4.346, 5.018, 1.332], [0.0, 0.0, 2.212], [2.173, 3.764, 2.212], [4.346, 0.0, 2.212], [6.519, 3.764, 2.212], [0.0, 0.0, 4.877], [2.173, 3.764, 4.877], [4.346, 0.0, 4.877], [6.519, 3.764, 4.877], [6.519, 1.255, 5.757], [8.692, 5.018, 5.757], [2.173, 1.255, 5.757], [4.346, 5.018, 5.757], [6.482, 1.479, 8.322], [8.876, 5.004, 8.409], [2.087, 1.352, 8.484], [4.229, 4.969, 8.471], [2.176, 3.727, 9.525], [8.712, 7.545, 9.193], [12.838, 7.503, 9.341], [6.621, 3.902, 9.434], [10.723, 7.54, 10.961], [7.219, 3.898, 12.003], [10.059, 5.413, 12.618], [4.681, 5.457, 12.634], [9.2, 1.447, 12.638], [5.43, 1.649, 12.834], [7.372, 2.134, 14.498], [3.055, 4.747, 14.507], [4.518, 7.187, 14.516], [10.174, 7.281, 14.54], [8.813, 4.702, 14.574], [5.888, 4.66, 14.603], [1.681, 2.087, 14.683], [11.702, 6.373, 15.624], [10.287, 3.828, 15.645], [8.818, 6.356, 15.662], [5.915, 6.326, 15.668], [4.474, 3.853, 15.671], [7.368, 3.817, 15.707], [8.853, 1.338, 15.726], [5.952, 1.327, 15.773], [3.001, 1.338, 15.789], [4.443, 0.504, 16.874], [7.372, 5.53, 16.888], [5.906, 2.984, 16.891], [3.066, 3.041, 16.921], [10.3, 5.504, 16.926], [1.584, 0.433, 16.942], [7.408, 0.454, 16.941], [8.827, 3.014, 16.933], [4.442, 5.53, 16.964], [3.026, 4.679, 18.219], [1.586, 2.164, 18.205], [4.482, 7.182, 18.231], [8.831, 4.68, 18.19], [7.383, 2.161, 18.195], [10.277, 7.182, 18.188], [5.924, 4.677, 18.191], [4.48, 2.166, 18.191], [7.382, 7.175, 18.192], [8.826, 6.347, 19.454], [7.374, 3.843, 19.455], [5.926, 1.327, 19.456], [5.928, 6.348, 19.462], [4.475, 3.839, 19.456], [3.034, 1.324, 19.457], [11.726, 6.344, 19.463], [10.277, 3.842, 19.463], [8.827, 1.323, 19.469], [10.275, 5.511, 20.714], [8.828, 3.001, 20.71], [7.376, 0.49, 20.714], [7.38, 5.51, 20.711], [5.929, 3.001, 20.705], [4.483, 0.489, 20.707], [4.483, 5.507, 20.718], [3.032, 2.997, 20.71], [1.587, 0.492, 20.717], [7.38, 7.181, 21.956], [5.932, 4.669, 21.954], [4.48, 2.161, 21.952], [4.48, 7.184, 21.956], [3.028, 4.669, 21.957], [1.583, 2.164, 21.96], [10.271, 7.182, 21.956], [8.826, 4.672, 21.956], [7.377, 2.165, 21.95], [8.83, 6.345, 23.234], [7.378, 3.837, 23.232], [5.927, 1.324, 23.227], [5.931, 6.344, 23.228], [4.48, 3.832, 23.224], [3.035, 1.328, 23.233], [11.722, 6.343, 23.226], [10.28, 3.838, 23.236], [8.828, 1.325, 23.232]]}, "structure_relaxed_in_r2scan": {"lattice_angstrom": [[8.692, 0.0, 0.0], [4.346, 7.528, 0.0], [-0.289, 0.225, 40.688]], "species": ["Ti", "Ti", "Ti", "Ti", "Ti", "Ti", "Ti", "Ti", "Ti", "N", "N", "N", "N", "N", "N", "N", "N", "N", "Ti", "Ti", "Ti", "Ti", "Ti", "Ti", "Ti", "Ti", "Ti", "Se", "Se", "Se", "Se", "Se", "Se", "Cd", "Cd", "Cd", "Cd", "Se", "Se", "Se", "Se", "Cd", "Cd", "Cd", "Cd", "Se", "Se", "Se", "Se", "Cd", "Cd", "Cd", "Cd", "Se", "Se", "Se", "Se", "Cd", "Cd", "Cd", "Cd", "Se", "Se", "Se", "Se", "Cd", "Cd", "Cd", "Cd", "Se", "Se", "Se", "Se", "Cd", "Cd", "Cd", "Cd", "Se", "Se", "Se", "Se", "Cd", "Cd", "Se", "Se", "Se", "Se", "Ti", "Ti", "Ti", "Ti", "Ti", "Ti", "Ti", "N", "N", "N", "N", "N", "N", "N", "N", "N", "Ti", "Ti", "Ti", "Ti", "Ti", "Ti", "Ti", "Ti", "Ti", "N", "N", "N", "N", "N", "N", "N", "N", "N", "Ti", "Ti", "Ti", "Ti", "Ti", "Ti", "Ti", "Ti", "Ti", "N", "N", "N", "N", "N", "N", "N", "N", "N", "Ti", "Ti", "Ti", "Ti", "Ti", "Ti", "Ti", "Ti", "Ti", "N", "N", "N", "N", "N", "N", "N", "N", "N"], "cartesian_positions_angstrom": [[4.763, 5.275, -16.236], [7.66, 0.254, -16.23], [9.12, 2.776, -16.228], [6.211, 2.766, -16.231], [4.779, 0.262, -16.214], [7.676, 5.294, -16.224], [1.894, 0.26, -16.225], [10.574, 5.286, -16.204], [3.323, 2.773, -16.2], [4.787, 6.947, -15.024], [6.223, 4.46, -15.021], [7.666, 1.931, -15.028], [1.884, 1.932, -14.972], [9.122, 4.454, -14.973], [3.325, 4.447, -14.972], [10.568, 6.961, -14.966], [4.779, 1.932, -14.973], [7.656, 6.945, -14.978], [7.68, 3.595, -13.843], [9.112, 1.118, -13.852], [6.228, 1.107, -13.826], [12.038, 6.128, -13.818], [4.789, 3.623, -13.821], [9.125, 6.142, -13.832], [3.353, 1.091, -13.833], [6.195, 6.1, -13.773], [10.545, 3.592, -13.748], [8.845, 2.612, -11.92], [4.802, 7.086, -11.919], [6.345, 4.396, -11.917], [4.808, 0.279, -11.839], [10.617, 5.382, -11.864], [3.44, 2.759, -11.867], [2.159, 3.762, -9.406], [6.499, 3.807, -9.271], [4.37, 7.497, -9.271], [8.707, 7.541, -9.134], [6.575, 1.292, -8.452], [8.698, 5.01, -8.434], [2.166, 1.273, -8.434], [4.302, 4.998, -8.414], [6.519, 1.255, -5.757], [8.692, 5.018, -5.757], [2.173, 1.255, -5.757], [4.346, 5.018, -5.757], [0.0, 0.0, -4.877], [2.173, 3.764, -4.877], [4.346, 0.0, -4.877], [6.519, 3.764, -4.877], [0.0, 0.0, -2.212], [2.173, 3.764, -2.212], [4.346, 0.0, -2.212], [6.519, 3.764, -2.212], [6.519, 1.255, -1.332], [8.692, 5.018, -1.332], [2.173, 1.255, -1.332], [4.346, 5.018, -1.332], [6.519, 1.255, 1.332], [8.692, 5.018, 1.332], [2.173, 1.255, 1.332], [4.346, 5.018, 1.332], [0.0, 0.0, 2.212], [2.173, 3.764, 2.212], [4.346, 0.0, 2.212], [6.519, 3.764, 2.212], [0.0, 0.0, 4.877], [2.173, 3.764, 4.877], [4.346, 0.0, 4.877], [6.519, 3.764, 4.877], [6.519, 1.255, 5.757], [8.692, 5.018, 5.757], [2.173, 1.255, 5.757], [4.346, 5.018, 5.757], [6.476, 1.482, 8.332], [8.897, 5.034, 8.422], [2.134, 1.341, 8.497], [4.245, 4.989, 8.48], [2.2, 3.732, 9.503], [8.743, 7.56, 9.256], [12.875, 7.535, 9.306], [6.628, 3.922, 9.406], [10.826, 7.59, 11.032], [7.189, 3.948, 12.0], [10.026, 5.465, 12.6], [4.652, 5.456, 12.615], [9.147, 1.485, 12.648], [5.395, 1.674, 12.865], [7.356, 2.126, 14.514], [3.053, 4.728, 14.529], [4.524, 7.167, 14.531], [10.162, 7.272, 14.565], [8.816, 4.691, 14.576], [5.87, 4.643, 14.605], [1.677, 2.072, 14.693], [11.701, 6.358, 15.638], [10.267, 3.816, 15.65], [8.829, 6.332, 15.703], [5.906, 6.308, 15.693], [4.478, 3.854, 15.696], [7.365, 3.797, 15.712], [8.85, 1.33, 15.721], [5.96, 1.31, 15.788], [3.007, 1.331, 15.816], [4.427, 0.502, 16.892], [7.364, 5.518, 16.888], [5.906, 2.967, 16.902], [3.058, 3.034, 16.917], [10.305, 5.479, 16.929], [1.584, 0.411, 16.941], [7.416, 0.441, 16.952], [8.831, 2.999, 16.95], [4.437, 5.526, 16.983], [3.024, 4.665, 18.238], [1.58, 2.155, 18.206], [4.486, 7.178, 18.239], [8.822, 4.674, 18.191], [7.374, 2.15, 18.199], [10.28, 7.169, 18.2], [5.923, 4.666, 18.194], [4.474, 2.155, 18.202], [7.384, 7.167, 18.204], [8.819, 6.335, 19.458], [7.38, 3.836, 19.472], [5.935, 1.326, 19.462], [5.937, 6.35, 19.459], [4.471, 3.817, 19.457], [3.036, 1.33, 19.478], [11.732, 6.341, 19.464], [10.284, 3.836, 19.482], [8.818, 1.309, 19.475], [10.274, 5.506, 20.699], [8.826, 2.993, 20.693], [7.379, 0.482, 20.702], [7.382, 5.502, 20.693], [5.928, 3.0, 20.694], [4.484, 0.484, 20.684], [4.485, 5.502, 20.7], [3.037, 2.997, 20.697], [1.587, 0.487, 20.695], [7.38, 7.164, 21.923], [5.944, 4.666, 21.927], [4.471, 2.157, 21.922], [4.484, 7.187, 21.946], [3.022, 4.653, 21.939], [1.586, 2.162, 21.916], [10.279, 7.176, 21.914], [8.823, 4.666, 21.932], [7.379, 2.16, 21.93], [8.835, 6.342, 23.198], [7.382, 3.83, 23.199], [5.928, 1.319, 23.189], [5.931, 6.339, 23.2], [4.481, 3.83, 23.199], [3.037, 1.324, 23.194], [11.723, 6.336, 23.198], [10.28, 3.834, 23.211], [8.83, 1.327, 23.204]]}}], "notes_on_the_results": {"notes": ["in cell 1 the two interfaces together are rich in the semiconductor's anions, as the search could choose among a face's endings and add atoms; a real contact with fewer to draw on could have another barrier", "the search could add or remove atoms at the chemical potentials given, as if from a reservoir, and the interface energy includes what that gained; had the two crystals been their only source, with pure elements left over, the same cells would give 3.82 J/m², or less if those elements reacted in turn", "the calculated gap is 0.2 to 0.4 eV narrower than the measured one"]}, "run_times": ["structure search with the learned potential PET-MAD, 2 runs (121 to 157 atoms): 694 to 808 s each on 16 vCPUs (AMD EPYC).", "r²SCAN relaxation in our DFT code (157 atoms): 286 s on 16 vCPUs (AMD EPYC).", "r²SCAN single point in our DFT code (157 atoms): 1,585 s on 16 vCPUs (AMD EPYC)."]}